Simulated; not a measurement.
{"formula": "Mg4Au3Sn", "space_group": "R-3m", "property": "Mössbauer parameters", "of": {"nucleus": "197Au"}, "method": {"name": "r²SCAN", "program": "dft", "known_error": "Those of linear gold(I) were 11 to 38% too small, and those of square-planar gold(III) up to 1.9 mm/s off, most of all where the measured one is near zero."}, "notes": ["Spin–orbit coupling is left out, which can move the gradients at and beside Au and Sn. In our tests it moved some heavy elements' by next to nothing, and Bi's in Bi₂Se₃ by over half.", "The line was fitted to shifts from −1.47 to +2.45 mm/s, so one outside that range may be further off."], "caution": "Some of these results are doubtful; see the notes after them.", "values": {"sites": {"Au1": {"isomer_shift_mm_per_s": null, "quadrupole_splitting_mm_per_s": null}, "Au2": {"isomer_shift_mm_per_s": null, "quadrupole_splitting_mm_per_s": 0.07, "Vzz_1e21_V_per_m2": 0.68, "asymmetry": 0, "Vzz_axis": "along c (towards a neighbouring Mg)"}}}, "structure": {"cell": {"a": 4.714, "c": 23.391}, "sites": [["Mg", "6c", 0, 0, 0.1178], ["Mg", "6c", 0, 0, 0.3697], ["Au", "3a", 0, 0, 0], ["Au", "6c", 0, 0, 0.2494], ["Sn", "3b", 0, 0, 0.5]], "relaxed_in": "r²SCAN", "starting_structure": "a calculated one from the Alexandria database"}, "ground_state": {"method": "r²SCAN", "program": "dft", "energy_above_hull_meV_per_atom": 73, "magnetic_order": "none"}, "notes_on_the_results": {"notes": ["The parameters are for atoms at rest. Velocities are for the γ ray of 77.3 keV. The splitting has the sign of eQVzz, for the ground level's tabulated quadrupole moment Q of +547 mb (Stone, IAEA, INDC(NDS)-0833, 2021). A site's number counts its element's sites in the structure's order.", "At Au1 the isomer shift comes out as +4.65 mm/s.", "At Au1 the calculation gives a quadrupole splitting of −0.01 mm/s, from Vzz = −0.104 along c (towards a neighbouring Mg) and η = 0 (a coarser mesh of k-points changes it by 0.03 mm/s), with Vzz in 10²¹ V/m². The mesh changes the quadrupole splitting by more than its size, so it isn't given as a value.", "At Au2 the isomer shift comes out as +4.20 mm/s.", "At Au2, a coarser mesh of k-points changes the quadrupole splitting by 0.01 mm/s.", "By Löwdin's projections in the DFT code, Au1's d orbitals hold 9.83 electrons, and dxy + dx²−y² − (dxz + dyz)/2 − dz² is +0.01, with z along the axis of Vzz; Au2's d orbitals hold 9.81 electrons, and dxy + dx²−y² − (dxz + dyz)/2 − dz² is 0.00, with z along the axis of Vzz. These counts move charge from anions to cations, so they compare only between sites with like neighbours, and to about 0.03 electron. A positive imbalance makes Vzz more positive, but uneven p orbitals, which aren't counted, often outweigh it.", "The isomer shift is against a source in Pt, from the density at the nucleus by a straight line that is fitted to the measured shifts of 12 sites. It misses those by nearly a fifth of their range, so the shift isn't given as a value."]}, "run_times": {"this_property": ["r²SCAN single point with electric field gradients (8 atoms, 2,916 k-points): 60 s on 4 vCPUs (Intel Xeon).", "r²SCAN single point with electric field gradients on a coarser k-mesh as a check (8 atoms, 1,372 k-points): 57 s on 4 vCPUs (Intel Xeon).", "r²SCAN single point (8 atoms, 784 k-points): 24 s on 4 vCPUs (AMD EPYC).", "Together these used 9.4 vCPU-minutes."]}}